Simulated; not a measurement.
{"formula": "Sc4PdCu2Zn", "space_group": "R-3m", "property": "plasma frequency and Fermi velocity", "method": {"name": "r²SCAN", "program": "The DFT code and BoltzTraP2 26.3.1", "known_error": "In our tests on 28 metals, its plasma frequencies missed the measured ones by 13% in the median and were mostly too high, most of all in the magnets Fe and FeSn, at 1.7 and 2.6 times the measured."}, "notes": ["BoltzTraP2 interpolated the bands from 2891 irreducible k-points. The sums over the Fermi surface are at 300 K, without spin–orbit coupling. The plasma frequency is Drude's, unscreened. All electrons are taken to have one mean free path λ, which isn't calculated. Correlations that make electrons heavier are left out."], "structure": {"cell": {"a": 4.63, "c": 22.743}, "sites": [["Sc", "6c", 0, 0, 0.1237], ["Sc", "6c", 0, 0, 0.3741], ["Pd", "3a", 0, 0, 0], ["Cu", "6c", 0, 0, 0.2461], ["Zn", "3b", 0, 0, 0.5]], "relaxed_in": "r²SCAN", "starting_structure": "a calculated one from the Alexandria database"}, "values": {"plasma_frequency_eV": 4.52, "rms_fermi_velocity_1e5_m_per_s": 4.84, "resistivity_times_mean_free_path_1e-16_ohm_m2": 12.0, "lowest_plasma_frequency_eV": 4.18, "highest_plasma_frequency_eV": 4.68, "resistivity_times_mean_free_path_along_best_axis_1e-16_ohm_m2": 11.3, "resistivity_times_mean_free_path_along_worst_axis_1e-16_ohm_m2": 13.4}, "ground_state": {"method": "r²SCAN", "program": "dft", "energy_above_hull_meV_per_atom": 2, "magnetic_order": "none"}, "notes_on_the_results": {"notes": ["The plasma frequency is 4.68 eV in the ab plane and 4.18 along c, with a root mean square of 4.52. On their own k-mesh, these sums have 0.59 states per eV and atom at the Fermi level.", "The resistivity times λ is 11.3 × 10⁻¹⁶ Ω m² in the ab plane and 13.4 along c, with a harmonic mean of 12.0."]}, "run_times": {"this_property": ["r²SCAN single point with band energies, 2 runs (8 atoms, 392 k-points): 17 s (bands at 58 k-points) and 23 s (bands at 144 k-points) on 4 vCPUs (AMD EPYC).", "r²SCAN single point with band energies, 8 runs (8 atoms, 392 k-points): from 9 s (bands at 396 k-points) to 37 s (bands at 1,445 k-points) on 16 vCPUs (AMD EPYC), summing to 2.4 min.", "BoltzTraP2, band interpolation and Boltzmann transport, 5 runs (8 atoms, 6 bands): from 7 s (58 irreducible k-points) to 80 s (2,891 irreducible k-points) on 4 vCPUs (AMD EPYC), summing to 1.9 min.", "Together these used 49 vCPU-minutes."]}}